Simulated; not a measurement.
{"formula": "NaAsS2", "space_group": "P2_1/c", "property": "dielectric response", "method": {"name": "r²SCAN perturbation theory, at 0 K", "program": "dft", "known_error": "In our tests against measurements, in r²SCAN, electronic permittivities of main-group and closed-shell compounds were typically 4% too high (65 crystals), and static ones under 20 were 4% off (85, mostly measured at room temperature)."}, "notes": ["The indices and the reflectance, at normal incidence, hold well below the gap and above the vibrations, and the polarisability is by Clausius and Mossotti's relation. A single permittivity is a mean over directions, and the single index and the reflectance follow from the mean electronic permittivity. The principal indices are listed lowest first, and the birefringence is their spread.", "Tensors have x along a and y in the plane of a and b, and a Born tensor is that of the atom at its site's listed position, with a row for each direction of the field. An element's sites are numbered in the structure's order.", "The listed frequencies are harmonic, at Γ and transverse, with each degenerate set given once. Stability away from Γ wasn't calculated.", "The remaining notes are on the crystal's structure and ground state.", "The gap in r²SCAN is typically 20 to 30% too narrow, by our tests."], "caution": "Some of these results are doubtful; see the notes after them.", "values": {"static_permittivity": 8.36, "electronic_permittivity": 5.26, "ionic_permittivity": 3.1, "refractive_index": 2.29, "principal_refractive_indices": [2.126, 2.211, 2.522], "birefringence": 0.396, "reflectance_below_the_gap": 0.154, "electronic_polarisability_Å3_per_formula_unit": 13.2, "static_permittivity_tensor": [[7.18, 0, -0.55], [0, 7.55, 0], [-0.55, 0, 10.3]], "electronic_permittivity_tensor": [[4.56, 0, -0.28], [0, 4.89, 0], [-0.28, 0, 6.32]], "born_charges_e": [{"site": "Na", "mean": 1.12, "tensor": [[1.17, 0.3, 0.01], [0.06, 1.11, 0.04], [-0.01, 0.03, 1.09]]}, {"site": "As", "mean": 2.04, "tensor": [[1.97, 0.37, -0.31], [1.05, 1.6, -0.08], [-0.43, 0.86, 2.54]]}, {"site": "S1", "mean": -1.41, "tensor": [[-2.28, -0.2, 0.01], [-0.79, -0.99, 0.02], [0.26, -0.04, -0.97]]}, {"site": "S2", "mean": -1.75, "tensor": [[-0.87, -0.36, 0.29], [-0.14, -1.72, -0.58], [0.17, -1.12, -2.65]]}], "infrared_active_frequencies_cm-1": [56, 86, 94, 104, 110, 122, 127, 145, 155, 170, 180, 202, 219, 234, 240, 263, 288, 289, 316, 396, 400], "permittivity_that_each_adds": [0.06, 0.02, 0.19, 0.04, 0.02, 0.13, 0.23, 0.01, 0.13, 0.32, 0.06, 0.11, 0.06, 0.27, 0.01, 0.81, 0.12, 0.1, 0.22, 0.0, 0.21], "other_optical_frequencies_cm-1": [27, 35, 59, 81, 85, 96, 97, 107, 120, 141, 143, 154, 172, 175, 199, 221, 237, 242, 262, 276, 295, 340, 403, 412], "highest_polar_longitudinal_frequency_cm-1": 430}, "structure": {"cell": {"a": 5.855, "b": 11.526, "c": 5.608, "beta": 90.65}, "sites": [["Na", "4e", -0.0013, 0.1248, 0.2631], ["As", "4e", 0.4423, 0.1444, 0.7499], ["S", "4e", 0.0725, 0.1258, 0.7644], ["S", "4e", 0.4942, 0.6606, 0.1605]], "relaxed_in": "r²SCAN", "starting_structure": "a measured one from the Crystallography Open Database"}, "ground_state": {"method": "r²SCAN", "program": "dft", "energy_above_hull_meV_per_atom": 0, "magnetic_order": "none"}, "notes_on_the_results": {"notes": ["The k-mesh may be coarse for the vibrations. It wasn't refined further, since a small error in their forces would change the static permittivity by under 4%.", "Of the 3.10 that the ions add to the mean permittivity, 0.81 comes from the vibration at 263 cm⁻¹ (kinetic energy 74% S and 26% As), 0.32 from that at 170 cm⁻¹ (71% Na and 27% S) and 0.27 from that at 234 cm⁻¹ (66% S, 18% Na and 17% As). The lowest vibration that adds 0.1 or more is at 94 cm⁻¹ (52% S, 28% Na and 20% As), and adds 0.19. The polar vibrations' mean frequency, weighted by what each adds and taken over inverse squares, is 179 cm⁻¹. That leaves out those under 94 cm⁻¹, which together add only 0.08.", "The lowest optical vibration's kinetic energy is 47% As, 41% S and 11% Na, and the highest one's 71% S and 29% As.", "The structure's symmetry forbids piezoelectricity."]}, "run_times": {"this_property": ["r²SCAN DFPT Γ-point phonons, permittivity and Born charges with their ground state (16 atoms, 48 k-points, further k-points of its own for the field's response): 2.3 min on 16 vCPUs (Intel Xeon)."]}}